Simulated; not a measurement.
{"formula": "Y4GaSnO", "space_group": "Cmcm", "property": "electric field gradients and quadrupole couplings", "method": {"name": "r²SCAN", "program": "dft", "known_error": "In our tests on 74 crystals, none a known magnet or with a U, 83 quadrupole couplings lay typically 10% from the measured ones, but small ones can be far off, and in four salts with nearly degenerate d orbitals Fe's Mössbauer splittings were mostly 1.6 to 3 times too large."}, "notes": ["The gradients are for atoms at rest. Vzz is the tensor's principal value of largest size. A coupling is the size of eQVzz/h, for the isotope's tabulated quadrupole moment Q (Stone, IAEA, INDC(NDS)-0833, 2021). A site's number counts its element's sites in the structure's order.", "Spin–orbit coupling is left out, which can move the gradients at and beside Sn. In our tests it moved some heavy elements' by next to nothing, and Bi's in Bi₂Se₃ by over half.", "The gradients are those of the magnetic state, whose order, uneven filling of the orbitals or slight distortion can give a site a gradient or an asymmetry that the structure's symmetry forbids. Where it makes a site's atoms differ, the largest is given. An NQR line leaves out the hyperfine field of that order, which would split it."], "caution": "Some of these results are doubtful; see the notes after them.", "values": {"sites": {"Y1": {"Vzz_1e21_V_per_m2": 0.46, "asymmetry": 0.87}, "Y2": {"Vzz_1e21_V_per_m2": -3.24, "asymmetry": 0.22}, "Y3": {"Vzz_1e21_V_per_m2": -7.75, "asymmetry": 0.56}, "Ga": {"Vzz_1e21_V_per_m2": -3.44, "asymmetry": 0.58, "Vzz_axis": "along b (towards a neighbouring Y)", "isotope": "69Ga", "quadrupole_coupling_size_MHz": 14.2, "highest_NQR_line_MHz": 7.51}, "Sn": {"Vzz_1e21_V_per_m2": 4.41, "asymmetry": 0.84}, "O": {"Vzz_1e21_V_per_m2": 2.64, "asymmetry": 0.01, "isotope": "17O", "quadrupole_coupling_size_MHz": 1.63, "highest_NQR_line_MHz": 0.49}}}, "structure": {"cell": {"a": 6.389, "b": 16.525, "c": 6.402}, "sites": [["Y", "4c", 0, 0.064, 0.25], ["Y", "4c", 0, 0.4183, 0.25], ["Y", "8d", 0.25, 0.25, 0], ["Ga", "4c", 0, 0.8822, 0.25], ["Sn", "4c", 0, 0.6099, 0.25], ["O", "4c", 0, 0.2704, 0.25]], "relaxed_in": "r²SCAN", "starting_structure": "a calculated one from the Alexandria database"}, "ground_state": {"method": "r²SCAN", "program": "dft", "energy_above_hull_meV_per_atom": 94, "magnetic_order": "ferromagnetic"}, "notes_on_the_results": {"notes": ["By Löwdin's projections, Ga's p orbital along the axis of Vzz holds 0.99 electrons, and the two across it 0.92 each on average. These counts move charge from anions to cations, so they compare only between sites with like neighbours, and to about 0.03 electron. In our tests an imbalance of under 0.2 electron followed the gradient poorly.", "At Y1, Y2, Y3, Sn and O, a coarser mesh of k-points may change the gradient by up to a quarter, or by 0.04 × 10²¹ V/m² where it is small.", "Where the asymmetry is near 1, Vzz's sign and axis say little.", "The remaining notes are on the crystal's structure and ground state.", "DFT often gives a metal weak moments that the real one lacks, so this one's may not be real."]}, "run_times": {"this_property": ["r²SCAN single point with electric field gradients, 2 runs (14 atoms, spin-polarised): 37 s (270 k-points) and 75 s (560 k-points) on 16 vCPUs (AMD EPYC).", "r²SCAN single point (14 atoms, 270 k-points, spin-polarised): 40 s on 16 vCPUs (AMD EPYC).", "Together these used 41 vCPU-minutes."]}}